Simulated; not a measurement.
{"formula": "Hf2Zr2Co2In5", "space_group": "P2/m", "property": "Bader charges", "method": {"name": "r²SCAN, with Bader's analysis of the density", "program": "our DFT code", "known_error": "In our tests on over 100 crystals, our DFT code's and VASP's mean charges of an element differed by 0.01 e in the median, and by about 0.3 e at most, in perchlorates, where our DFT code's match a calculation with all the electrons."}, "notes": ["Sites are numbered by element in the order of the structure's list, and are given only where an element's atoms differ by 0.05 e or more.", "A Bader charge is not an oxidation state: in a salt it's usually smaller, and in an alloy it also counts how the atoms share the space.", "Our own script averages the atoms' charges, and gives any maximum of the density on a bond between two like atoms of a non-metal or metalloid to those atoms.", "Electrons between the atoms, as in an electride, count as an atom's unless the density has a maximum there.", "The values leave out spin–orbit coupling.", "The remaining notes are on the crystal's structure and ground state.", "r²SCAN puts the magnetic metals Cr, Fe and Co too low in energy beside many of their compounds, so one that has been made can seem unstable, most of all where that element is among its competing phases.", "r²SCAN can give a metal moments that are too large, or that the real one lacks, and can choose the wrong order."], "structure": {"cell": {"a": 7.5, "b": 3.243, "c": 9.102, "beta": 94.26}, "sites": [["Hf", "2m", 0.3012, 0, 0.5608], ["Zr", "2m", 0.3162, 0, 0.1534], ["Co", "2n", 0.4249, 0.5, 0.3663], ["In", "1b", 0, 0.5, 0], ["In", "2n", 0.04, 0.5, 0.3332], ["In", "2n", 0.3408, 0.5, 0.8561]], "relaxed_in": "r²SCAN", "starting_structure": "a calculated one, made by putting other elements into a structure from the Materials Project or the Crystallography Open Database and relaxing it with the learned potential PET-OMat"}, "values": {"mean_charges_e": {"Hf": 1.37, "Zr": 1.26, "Co": -1.33, "In": -0.52}, "charges_of_unlike_sites_e": {"In1": -0.49, "In2": -0.51, "In3": -0.54}, "mean_basin_volumes_Å3": {"Hf": 15.6, "Zr": 16.0, "Co": 16.9, "In": 24.8}}, "ground_state": {"method": "r²SCAN", "program": "our DFT code", "energy_above_hull_meV_per_atom": 1, "magnetic_order": "antiferromagnetic"}, "run_times": {"this_property": ["Our DFT code, r²SCAN single point with Bader charges (22 atoms, 200 k-points, spin-polarised): 94 s on 16 vCPUs (AMD EPYC)."]}}